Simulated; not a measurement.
{"step": "Al(N(CH3)2)2* + RhCl3* → Al(N(CH3)2)2Cl* + RhCl2*", "face": "RhAl(110)", "about": "Part of a network of reactions for the thermal atomic layer deposition of RhAl on itself. The slab was cut from the crystal at rev-vdW-DF2's lattice (a = 2.990 Å), and is 6.4 Å thick, with its lowest 50% of atoms held and Al and Rh outermost. In rev-vdW-DF2 it had the lowest surface energy of 8 endings of 5 low-index faces that aren't polar, each in its smallest cell, at chemical potentials midway between those of the film's equilibria with its two neighbouring solids. In rev-vdW-DF2's tests of this slab with Cl, CO and an adatom, a finer k-mesh than the energies' moved an energy of adsorption by up to 0.04 eV (2.3%), a wider cell (where the site was the same) by 0.009 eV (0.5%), and more held layers by 0.06 eV (3.7%), where the percentages are of those energies' mean size.", "method": "Plane-wave PAW DFT in our DFT code. rev-vdW-DF2 made the structures and vibrations, from starts that learned potentials proposed, and r²SCAN+rVV10, optB88-vdW and RPBE are single points on those structures. optB88-vdW is close kin to rev-vdW-DF2, so their agreement shows little, and RPBE has no dispersion, so it binds large fragments too weakly. A star marks what is adsorbed. Each fragment is alone in its cell on a clean face, where a film that grows is crowded and rough. Energies are electronic, with no zero-point energy unless they say so. The slab is Al56Rh56, with its lowest 56 atoms held, in a cell of 1.77 nm² by 25 Å, with a dipole correction. Its k-mesh is 2×2 shifted for structures and 2×2 shifted for energies, which are extrapolated from a Gaussian smearing of 0.2 eV. Each energy had a search for lower electronic states. rev-vdW-DF2's also tested for a magnet, and the other methods have spin only where it found one. Wavenumbers are with the slab held still, so by the reduced mass the stretch of a bond to one of its atoms is too low, by up to about half where that atom is much the lighter. Reactants and products are each at their lowest found, and apart, from runs that aren't among those timed here. For a metal complex that any cycle doses, a whole silane, H2, O2, O3 and N2O, that is only among the forms in which it lands from the gas. Atoms count as bonded within 1.22 times the sum of their covalent radii plus 0.1 Å, and hollows of different stacking aren't told apart.", "search": "The learned potential PET-MAD began 36 scans and 80 guesses with the bonds half made, and refined the lowest. Another learned potential climbed from 32 copies of the lowest tops. DFT tried 2 of the lowest paths, and a lower one may exist. Moves between sites and conformers are taken to be faster than the step. One calculator jumped between all these structures, which is the likely cause of any warning on its trajectory's energy.", "known_errors": ["Against 15 barriers of small molecules on Ru, Rh, Ir and NiAl, derived from measurements (three are those of functionals that match molecular beams, one of them RPBE), the mean absolute error was 0.41 eV (46% of the mean size) in rev-vdW-DF2, 0.50 (55%) in r²SCAN+rVV10, 0.35 (39%) in optB88-vdW and 0.16 (18%) in RPBE. On average rev-vdW-DF2 put the 7 from the gas 0.56 eV (77%) too low, the 5 splittings on the surface 0.29 eV (31%) too low and the 3 recombinations 0.28 eV (22%) too high. In rev-vdW-DF2, 29 differences between them of over 0.2 eV (0.87 on average) were 58% off, and 86% had the right sign. So rev-vdW-DF2 missed our pass mark (0.2 eV and 25%, with differences under 50% off and 85% right in sign). RPBE met it. Trends between faces are barely tested. No measured case had a halogen, a precursor or a large ligand, or was on Mo or a silicide.", "In all 26 whole reactions that were checked against tabulated enthalpies (of metal halides, carbonyls and RuO₄), all four methods put the way from the gaseous precursor to the film too far uphill, by a mean 1.6 to 1.9 eV a molecule (47% to 57% of the mean size). Their spread doesn't show this error, and how it's shared among the steps is unknown.", "A random 162 steps were searched again on PET-MAD alone, about three times as hard and from another seed. In rev-vdW-DF2 its top was over 0.1 eV lower (about 14% of a typical barrier) in 24, and that much higher in 11. Only 10 of the lower ones were converged saddles that lead to the products, and those were at most 0.5 eV lower.", "As a test of the program alone, VASP made r²SCAN+rVV10 single points on the same structures for 1099 steps of smaller fragments without spin. Its barriers differed from our DFT code's by a mean 0.004 eV (0.6% of their mean size), and by at most 0.03."], "outcome": "On the lowest proposed path DFT couldn't converge this step's saddle, so the barrier is only an estimate, which may be too high or too low. The top is no stationary point: DFT relaxed it with its reacting coordinates held where PET-MAD's path was highest, and with springs on any other bond within the adsorbate that was about to part. ", "reaction_energy_eV": {"rev-vdW-DF2": -1.11, "r²SCAN+rVV10": -1.04, "optB88-vdW": -1.23, "RPBE": -1.2, "range": "0.19 eV, 17% of their mean size (0.19 eV without RPBE)", "signs": "agree"}, "in_rev-vdW-DF2": {"apart": {"Al(N(CH3)2)2*": "Al to 2 Al and 2 Rh; N to 1 Al (×2)", "RhCl3*": "Rh to 2 Al and 1 Rh; Cl to 1 Rh; Cl to 1 Al and 1 Rh (×2)", "Al(N(CH3)2)2Cl*": "Al to 2 Al and 1 Rh; N to 1 Al (×2)", "RhCl2*": "Rh to 2 Al and 2 Rh; Cl to 1 Rh (×2)"}, "at_the_top": {"bonds_to_the_slab_Å": {"Al1–Rh(s)": [2.39], "Al1–Al(s)": [2.84], "N15–Al(s)": [2.07], "Rh20–Al(s)": [2.35], "Rh20–Rh(s)": [2.7, 3.14], "Cl21–Al(s)": [2.41], "Cl21–Rh(s)": [2.61], "Cl22–Rh(s)": [2.5], "Cl23–Rh(s)": [2.66]}, "own_bonds_Å": {"Al1–N6": 1.79, "C2–N6": 1.45, "N6–C7": 1.45, "Al1–N15": 1.95, "C11–N15": 1.48, "N15–C16": 1.49, "Rh20–Cl21": 2.37, "Rh20–Cl22": 2.33, "Rh20–Cl23": 2.52}, "bader_charge_e": -1.24, "bader_charges_e": {"Al1": 2.11, "C2": 0.35, "N6": -1.41, "C7": 0.35, "C11": 0.28, "N15": -1.49, "C16": 0.28, "Rh20": -0.08, "Cl21": -0.6, "Cl22": -0.48, "Cl23": -0.56}, "work_function_eV": {"clean": 5.02, "with_it": 4.64}, "d_band_centre_of_the_bonded_atoms_when_clean_eV": -1.62, "largest_move_of_a_slab_atom_Å": 0.42, "wavenumbers_cm-1": "4i 28 35 52 69 70 80 93 95 114 129 134 149 162 175 177 183 193 194 199 213 228 242 244 254 270 276 287 364 385 447 509 644 880 968 1014 1044 1073 1075 1083 1119 1133 1149 1204 1249 1386 1388 1407 1409 1412 1417 1424 1434 1438 1444 1452 1464 2861 2868 2893 2895 2900 2909 2954 2956 2958 2970 3021 3027", "structure_Å": "Al1 0.00 0.00 2.21; C2 -2.20 0.99 3.73; H3 -2.20 2.08 3.96; H4 -2.70 0.86 2.75; H5 -2.84 0.50 4.49; N6 -0.86 0.43 3.72; C7 -0.23 0.55 5.02; H8 0.77 0.09 5.02; H9 -0.83 0.04 5.80; H10 -0.11 1.61 5.32; C11 2.87 -0.16 3.15; H12 2.71 -0.15 4.25; H13 2.99 0.87 2.81; H14 3.81 -0.71 2.96; N15 1.75 -0.83 2.46; C16 1.60 -2.19 3.04; H17 0.76 -2.73 2.57; H18 1.41 -2.12 4.13; H19 2.51 -2.78 2.87; Rh20 2.02 5.42 1.92; Cl21 4.33 4.95 2.03; Cl22 -0.21 6.00 2.29; Cl23 1.59 2.97 2.24; Al(s) 2.06 -0.79 0.41; Rh(s) -0.42 0.15 -0.14; Al(s) 2.06 4.39 -0.19; Rh(s) 2.04 7.14 -0.16; Rh(s) -0.37 5.36 -0.12; Al(s) 4.45 6.26 0.02; Rh(s) 4.60 3.55 -0.15; Rh(s) 2.07 1.81 -0.10"}}, "notes": ["Whatever has over nine atoms other than H is in a wider cell than the rest. Each energy is taken against its own cell's clean slab."], "run_times": ["a search for a fragment's poses with the learned potential PET-MAD (131 atoms): 821 s on 16 vCPUs (Intel Xeon).", "a search for a step's saddles with the learned potential PET-MAD (135 atoms): 6,205 s on 16 vCPUs (Intel Xeon).", "rev-vdW-DF2 search for a saddle and its ends in our DFT code, with the learned potential PET-MAD choosing the steps (135 atoms): 33,693 s on 16 vCPUs (Intel Xeon).", "rev-vdW-DF2 relaxation of a slab in our DFT code (112 atoms): 67 s on 16 vCPUs (AMD EPYC).", "rev-vdW-DF2 single point on a slab in our DFT code, with a search for lower electronic states, 3 runs (112 to 135 atoms): 44 to 632 s each on 16 vCPUs (AMD EPYC, Intel Xeon).", "r²SCAN+rVV10 single point on a slab in our DFT code, with a search for lower electronic states, 2 runs (112 to 135 atoms): 207 to 404 s each on 16 vCPUs (AMD EPYC, Intel Xeon).", "optB88-vdW single point on a slab in our DFT code, with a search for lower electronic states, 2 runs (112 to 135 atoms): 58 to 73 s each on 16 vCPUs (AMD EPYC).", "RPBE single point on a slab in our DFT code, with a search for lower electronic states, 2 runs (112 to 135 atoms): 45 to 52 s each on 16 vCPUs (AMD EPYC, Intel Xeon).", "searches for saddles and their ends with a learned potential, and not DFT (135 atoms): 30 s on one shared H100.", "rev-vdW-DF2 force constants of an adsorbate by finite differences in our DFT code, 4 runs (135 atoms): 856 to 2,163 s each on 16 vCPUs (AMD EPYC, Intel Xeon)."]}